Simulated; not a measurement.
{"subject": "A step of wet etching: the Si–Si bond of SiH(OSiH₃)₂–SiH₃, attacked in water by HF₂⁻ with NH₄⁺, with 3 further water molecules", "context": "The cluster is a free molecule that stands for one site of silicon's native oxide, with no lattice to hold it. The etchant is met in buffered HF. Clusters and etchants are crossed systematically, so this needn't be a workable etch, and one step's rate isn't a film's etch rate.", "cluster_smiles": "[SiH3]O[SiH:1](O[SiH3])[SiH3:2]", "etchant_smiles": "[F-:3].F.[NH4+]", "numbered_atoms": "1 is the centre, 2 leaves it, and 3 or an atom like it attacks. Protons on N, O, S and halogens are free to move, so the names are of the starting forms.", "total_charge": 0, "method": {"search": "A learned potential (OrbMol-v2), with a correction for the solvent that we fitted to DFT, searched at random for the complexes, intermediates and saddles, with protons passing directly or by way of the other molecules. It kept only paths on which the named etchant breaks the named bond, though a water may bind the centre too, and which leave the cluster's other bonds whole. So an attack by another of the molecules, on another bond or on a capping group may be faster. Most of that search ran on a quicker network that we taught to copy the potential, which then refined the lowest. All structures are closed shells, so no path by way of radicals, or of the solid's own electrons and holes, was searched.", "structures_and_vibrations": "B3LYP-D4 in PySCF, in a C-PCM continuum of water with SMD's radii (but at least 2 Å for metals), then converged the lowest candidates, followed each saddle downhill to both its ends by relaxations in short steps, and gave the vibrations, by differences of its forces. Its basis is def2-SVP on H to F, and def2-TZVP on heavier atoms without the main groups' f functions, with diffuse functions on N, chalcogens and halogens. Every structure, vibration and energy here is from DFT or beyond. ", "energies": "Final energies are single points by PySCF, in the def2-TZVPD basis with density fitting, in SMD's continuum of water at 25 °C, with SMD18's radii for Br and I and at least 2 Å for each metal. Elements past Kr have def2's scalar-relativistic core potentials, and there is no other relativity, no spin–orbit coupling and no counterpoise correction. The second continuum is C-PCM, with 1.2 times the van der Waals radii (1.32 Å for H, and at least 2.4 Å for metals) and no surface tensions. The values in a vacuum are on the same structures. There most ions with two or more negative charges don't bind their last electrons, which only the basis holds in. CCSD(T) is a composite estimate of its basis limit in a vacuum, with ωB97M-V's solvation energy added: Hartree–Fock in quadruple zeta, MP2's correlation extrapolated from triple and quadruple zeta (both by PySCF), and Psi4's DLPNO-CCSD(T) less its local MP2 in triple zeta, with its normal cut-offs, but for a tight one on pairs and looser ones on triples. The bases are jun-cc-pV(n+d)Z for H, B to F and Al to Cl, cc-pwCVnZ for the d block, and aug-cc-pwCVnZ less its highest diffuse shell for the heavier p block, with core potentials from Cu on. The d block's outer cores and the heavier p block's d shells are correlated, and other cores are frozen. On 14 small reactions of ours, the local approximation was 0.014 eV (0.6% of their mean size) from canonical CCSD(T) on average, and at most 0.04 eV (3%), and bound every complex a little too weakly.", "charges_and_bond_orders": "Charges, Wiberg's bond orders (both in intrinsic atomic orbitals) and frontier levels are ωB97M-V's in SMD. Atoms are numbered by their lines in that point's own structure, and angles are in degrees.", "free_energies": "A free energy adds to each method's energy the zero-point and thermal terms of a rigid rotor and harmonic oscillator, with Grimme's free-rotor entropy for soft modes, at 1 mol/L. Each state is the lowest arrangement that was found for it, with no symmetry number or entropy of conformers, so values are for one bond. Changes of conformer and of hydrogen bonds, the moves of protons away from an intermediate's centre or within the reactants' and products' complexes, and a metal's uptake of water are all taken to be fast.", "barriers_and_rates": "The barrier is the largest rise in free energy along the path, from the separate reactants, their complex, or any intermediate that is reached before that rise's top. B3LYP-D4, with estimated thermal terms, judges which minima off the path are so reached. But where such a minimum seemed deep enough to raise the barrier, and its way in lay within about 30 kJ/mol of that top, ωB97M-V at 25 °C settles it for all methods. Every method's barrier is along the path that is lowest by ωB97M-V, which needn't be its own lowest. Rates are Eyring's, with no tunnelling or recrossing. The continuum is that of pure water at 25 °C at every temperature, which is a rough stand-in for a hot or concentrated bath, and its own entropy is counted in the energy. Bringing molecules together costs a gas's entropy here, so a barrier from the separate reactants probably grows too fast with temperature, by roughly 15 kJ/mol in 100 K, and these rates give no reliable activation energy."}, "known_errors": "These calculations missed their check against measurements, in every method. On 31 measured rates of molecules in water, ωB97M-V's barriers are 13 kJ/mol (17%) off on average, which is over a hundredfold in rate. It orders 49 of 53 clearly different pairs of molecules' rates rightly, but its differences are about as far off as the measured ones are large. Against 19 etch rates of Si, Ge and their compounds, each taken as one site's barrier, it's 27 kJ/mol (30%) off, and orders only 16 of 21 clear pairs rightly, so it doesn't predict selectivities. Its 22 activation energies are 30 kJ/mol (51%) too low on average. No molecule tested an oxidation, fluoride's attack on Si, or any bond of Si or Ge but Si–O, and nothing tested HfO₂, ZrO₂, a low-k film or any III–V compound but AlN. For Si–Si and Si–H bonds, ωB97M-V's barriers are 4 kJ/mol (5%) off on average against five etch rates of silicon, in baths with no oxidant. In our own tests, three new searches in place of the one, with an earlier and less thorough way of following them up, moved 102 barriers by 4 kJ/mol (6%) on average, 13 of them by over 10, and by at most 26. Converging and vibrating the structures again in a triple-zeta basis on every atom moved 21 smaller cases' barriers by 1.2 kJ/mol (1.4%) on average, and by at most 4. The forces leave out the grid's response. Adding it, on a finer grid, moved 34 structures' free energies by 0.3 kJ/mol on average (0.4% of a typical barrier), and by at most 3.", "separate_reactants": {"about": "The zero of every level is the cluster alone at 1 mol/L, and the etchant together with its waters at 1 mol/L, each in the continuum. That leaves out the coming together of HF₂⁻ and NH₄⁺ from a dilute bath, whose free energy is +11 kJ/mol by ωB97M-V at 1 mol/L, from three waters round each.", "cluster": {"centre": "Si3", "centre's_charge": 1.24, "centre's_neighbours": [{"atoms": "Si3–Si4", "group": "SiH₃, which leaves", "length_ang": 2.351, "bond_order": 0.93, "charge": 0.31}, {"atoms": "Si3–O2", "group": "O(Si)", "length_ang": 1.641, "bond_order": 0.73, "charge": -1.01, "hydrogen_bonds_accepted": 0, "angle_from_the_leaving_atom": 110}, {"atoms": "Si3–O5", "group": "O(Si)", "length_ang": 1.641, "bond_order": 0.73, "charge": -1.01, "hydrogen_bonds_accepted": 0, "angle_from_the_leaving_atom": 110}, {"atoms": "Si3–H10", "group": "H", "length_ang": 1.479, "bond_order": 0.88, "charge": -0.18, "angle_from_the_leaving_atom": 114}], "highest_filled_eV": -9.711, "lowest_empty_eV": 0.897}, "etchant_with_its_waters": {"molecules": "HF₂⁻ + NH₄⁺ + 3 H₂O", "highest_filled_eV": -11.541}}, "mechanism": "associative: the centre takes a new group, and the bond breaks afterwards", "lowest_path_found": [{"point": "the reactants' complex", "molecules": "Si₄H₁₀O₂ + HF₂⁻ + NH₄⁺ + 3 H₂O", "free_energy_at_25_C_kJ_per_mol": {"ωB97M-V": 39.2, "PBE0-D3(BJ)": 34.0, "r²SCAN-D4": 38.5, "LC-ωPBE-D3(BJ)": 34.7, "ωB97M-V in C-PCM": 42.9}, "energy_without_thermal_terms_by_ωB97M-V_kJ_per_mol": -19.0, "centre": "Si3", "centre's_charge": 1.2, "centre's_neighbours": [{"atoms": "Si3–Si6", "group": "SiH₃, which leaves", "length_ang": 2.351, "bond_order": 0.93, "charge": 0.33}, {"atoms": "Si3–O2", "group": "O(Si)", "length_ang": 1.653, "bond_order": 0.72, "charge": -1.0, "hydrogen_bonds_accepted": 1, "angle_from_the_leaving_atom": 110}, {"atoms": "Si3–O4", "group": "O(Si)", "length_ang": 1.647, "bond_order": 0.73, "charge": -1.01, "hydrogen_bonds_accepted": 0, "angle_from_the_leaving_atom": 110}, {"atoms": "Si3–H16", "group": "H", "length_ang": 1.478, "bond_order": 0.89, "charge": -0.16, "angle_from_the_leaving_atom": 115}]}, {"point": "saddle 1", "what": "Between the two ends of its descents, Si3–F8 forms, H23 moves from F8 to O12 and H32 moves from O12 to F7.", "unstable_mode_per_cm": "70i", "that_mode_mostly_changes": ["Si3–F8", "F8–H23", "O12–H23"], "free_energy_at_25_C_kJ_per_mol": {"ωB97M-V": 54.9, "PBE0-D3(BJ)": 56.6, "r²SCAN-D4": 49.2, "LC-ωPBE-D3(BJ)": 54.7, "ωB97M-V in C-PCM": 58.2}, "energy_without_thermal_terms_by_ωB97M-V_kJ_per_mol": -10.1, "centre": "Si3", "centre's_charge": 1.21, "centre's_neighbours": [{"atoms": "Si3–Si6", "group": "SiH₃, which leaves", "length_ang": 2.34, "bond_order": 0.93, "charge": 0.34}, {"atoms": "Si3–O2", "group": "O(Si)", "length_ang": 1.647, "bond_order": 0.73, "charge": -1.0, "hydrogen_bonds_accepted": 0, "angle_from_the_leaving_atom": 111}, {"atoms": "Si3–O4", "group": "O(Si)", "length_ang": 1.678, "bond_order": 0.66, "charge": -1.01, "hydrogen_bonds_accepted": 1, "angle_from_the_leaving_atom": 107}, {"atoms": "Si3–F8", "group": "F", "length_ang": 2.598, "bond_order": 0.09, "charge": -0.66, "hydrogen_bonds_accepted": 1, "angle_from_the_leaving_atom": 72}, {"atoms": "Si3–H16", "group": "H", "length_ang": 1.468, "bond_order": 0.87, "charge": -0.19, "angle_from_the_leaving_atom": 119}], "other_changing_bonds": [{"atoms": "F7–H32", "length_ang": 1.379, "bond_order": 0.23}, {"atoms": "F8–H23", "length_ang": 1.228, "bond_order": 0.33}, {"atoms": "O12–H23", "length_ang": 1.134, "bond_order": 0.5}, {"atoms": "O12–H32", "length_ang": 1.052, "bond_order": 0.61}]}, {"point": "intermediate 1", "what": "an adduct", "molecules": "Si₄H₁₀O₂F⁻ + HF + NH₄⁺ + 3 H₂O", "free_energy_at_25_C_kJ_per_mol": {"ωB97M-V": 35.6, "PBE0-D3(BJ)": 36.1, "r²SCAN-D4": 32.6, "LC-ωPBE-D3(BJ)": 36.0, "ωB97M-V in C-PCM": 40.5}, "energy_without_thermal_terms_by_ωB97M-V_kJ_per_mol": -35.6, "centre": "Si3", "centre's_charge": 1.24, "centre's_neighbours": [{"atoms": "Si3–Si6", "group": "SiH₃, which leaves", "length_ang": 2.35, "bond_order": 0.92, "charge": 0.3}, {"atoms": "Si3–O2", "group": "O(Si)", "length_ang": 1.696, "bond_order": 0.66, "charge": -0.99, "hydrogen_bonds_accepted": 1, "angle_from_the_leaving_atom": 119}, {"atoms": "Si3–O4", "group": "O(Si)", "length_ang": 1.831, "bond_order": 0.47, "charge": -1.02, "hydrogen_bonds_accepted": 1, "angle_from_the_leaving_atom": 88}, {"atoms": "Si3–F7", "group": "F", "length_ang": 1.782, "bond_order": 0.42, "charge": -0.63, "hydrogen_bonds_accepted": 1, "angle_from_the_leaving_atom": 92}, {"atoms": "Si3–H16", "group": "H", "length_ang": 1.489, "bond_order": 0.85, "charge": -0.21, "angle_from_the_leaving_atom": 124}]}, {"point": "saddle 2", "what": "Between the two ends of its descents, Si3–Si6 breaks, H23 moves from F8 to O10 and H29 moves from O10 to Si6.", "unstable_mode_per_cm": "99i", "that_mode_mostly_changes": ["Si3–Si6"], "free_energy_at_25_C_kJ_per_mol": {"ωB97M-V": 72.9, "PBE0-D3(BJ)": 78.8, "r²SCAN-D4": 71.6, "LC-ωPBE-D3(BJ)": 87.8, "ωB97M-V in C-PCM": 81.0}, "energy_without_thermal_terms_by_ωB97M-V_kJ_per_mol": 9.5, "centre": "Si3", "centre's_charge": 1.55, "centre's_neighbours": [{"atoms": "Si3–Si6", "group": "SiH₃, which leaves", "length_ang": 2.871, "bond_order": 0.4, "charge": -0.15}, {"atoms": "Si3–O2", "group": "O(Si)", "length_ang": 1.634, "bond_order": 0.71, "charge": -1.01, "hydrogen_bonds_accepted": 0, "angle_from_the_leaving_atom": 91}, {"atoms": "Si3–O4", "group": "O(Si)", "length_ang": 1.639, "bond_order": 0.72, "charge": -1.01, "hydrogen_bonds_accepted": 0, "angle_from_the_leaving_atom": 93}, {"atoms": "Si3–F7", "group": "F", "length_ang": 1.689, "bond_order": 0.5, "charge": -0.62, "hydrogen_bonds_accepted": 1, "angle_from_the_leaving_atom": 166}, {"atoms": "Si3–H16", "group": "H", "length_ang": 1.472, "bond_order": 0.82, "charge": -0.19, "angle_from_the_leaving_atom": 71}], "other_changing_bonds": [{"atoms": "Si6–H29", "length_ang": 2.442, "bond_order": 0.07}, {"atoms": "F8–H23", "length_ang": 1.033, "bond_order": 0.53}, {"atoms": "O10–H23", "length_ang": 1.369, "bond_order": 0.29}]}, {"point": "the products' complex", "molecules": "Si₃H₇O₂F₂⁻ + SiH₄ + NH₄⁺ + 3 H₂O", "free_energy_at_25_C_kJ_per_mol": {"ωB97M-V": -121.4, "PBE0-D3(BJ)": -88.3, "r²SCAN-D4": -110.5, "LC-ωPBE-D3(BJ)": -100.4, "ωB97M-V in C-PCM": -115.7}, "energy_without_thermal_terms_by_ωB97M-V_kJ_per_mol": -189.0, "centre": "Si3", "centre's_charge": 1.69, "centre's_neighbours": [{"atoms": "Si3–Si6", "group": "SiH₄, which leaves", "length_ang": 4.861, "bond_order": 0, "charge": 0.57}, {"atoms": "Si3–O2", "group": "O(Si)", "length_ang": 1.679, "bond_order": 0.67, "charge": -1.0, "hydrogen_bonds_accepted": 1}, {"atoms": "Si3–O4", "group": "O(Si)", "length_ang": 1.678, "bond_order": 0.66, "charge": -1.0, "hydrogen_bonds_accepted": 1}, {"atoms": "Si3–F7", "group": "F", "length_ang": 1.742, "bond_order": 0.46, "charge": -0.64, "hydrogen_bonds_accepted": 0}, {"atoms": "Si3–F8", "group": "F", "length_ang": 1.744, "bond_order": 0.45, "charge": -0.63, "hydrogen_bonds_accepted": 1}, {"atoms": "Si3–H16", "group": "H", "length_ang": 1.476, "bond_order": 0.83, "charge": -0.24}]}], "barrier": {"at_25_C_kJ_per_mol": {"ωB97M-V": 72.9, "PBE0-D3(BJ)": 78.8, "r²SCAN-D4": 71.6, "LC-ωPBE-D3(BJ)": 87.8, "ωB97M-V in C-PCM": 81.0}, "range_over_the_methods_kJ_per_mol": 16.2, "that_range_as_percent_of_ωB97M-V's_barrier": 22, "by_ωB97M-V_it_runs": "from the separate reactants to saddle 2", "its_parts_by_ωB97M-V_kJ_per_mol": {"energy_in_a_vacuum": 19.0, "the_continuum": -9.5, "zero_point_energy": 6.2, "thermal_enthalpy": 0.1, "minus_T_times_entropy": 57.1}, "the_same_rise_by_the_structures'_B3LYP-D4_kJ_per_mol": 103.7}, "rates": [{"celsius": 25, "barrier_by_ωB97M-V_kJ_per_mol": 72.9, "log10_of_the_rate_per_second_with_1_mol_per_L_of_etchant_with_its_parts_together": {"ωB97M-V": 0.0, "PBE0-D3(BJ)": -1.0, "r²SCAN-D4": 0.3, "LC-ωPBE-D3(BJ)": -2.6, "ωB97M-V in C-PCM": -1.4}}, {"celsius": 80, "barrier_by_ωB97M-V_kJ_per_mol": 83.4, "log10_of_the_rate_per_second_with_1_mol_per_L_of_etchant_with_its_parts_together": {"ωB97M-V": 0.5, "PBE0-D3(BJ)": -0.3, "r²SCAN-D4": 0.7, "LC-ωPBE-D3(BJ)": -1.7, "ωB97M-V in C-PCM": -0.7}}], "another_path": {"mechanism": "associative: the centre takes a new group, and the bond breaks afterwards", "points": ["the reactants' complex", "saddle 1", "intermediate 1", {"point": "saddle 3", "what": "Between the two ends of its descents, Si3–Si6 breaks.", "unstable_mode_per_cm": "116i", "that_mode_mostly_changes": ["Si3–Si6"], "free_energy_at_25_C_kJ_per_mol": {"ωB97M-V": 79.9, "PBE0-D3(BJ)": 79.9, "r²SCAN-D4": 74.4, "LC-ωPBE-D3(BJ)": 92.6, "ωB97M-V in C-PCM": 92.6}, "energy_without_thermal_terms_by_ωB97M-V_kJ_per_mol": 10.0, "centre": "Si3", "centre's_charge": 1.6, "centre's_neighbours": [{"atoms": "Si3–Si6", "group": "SiH₃, which leaves", "length_ang": 3.002, "bond_order": 0.31, "charge": -0.21}, {"atoms": "Si3–O2", "group": "O(Si)", "length_ang": 1.638, "bond_order": 0.72, "charge": -1.0, "hydrogen_bonds_accepted": 1, "angle_from_the_leaving_atom": 91}, {"atoms": "Si3–O4", "group": "O(Si)", "length_ang": 1.655, "bond_order": 0.69, "charge": -1.0, "hydrogen_bonds_accepted": 1, "angle_from_the_leaving_atom": 89}, {"atoms": "Si3–F7", "group": "F", "length_ang": 1.655, "bond_order": 0.55, "charge": -0.62, "hydrogen_bonds_accepted": 0, "angle_from_the_leaving_atom": 167}, {"atoms": "Si3–H16", "group": "H", "length_ang": 1.467, "bond_order": 0.83, "charge": -0.18, "angle_from_the_leaving_atom": 68}]}, {"point": "intermediate 2", "what": "an intermediate with the bond broken and a new group on the centre", "molecules": "Si₃H₇O₂F + SiH₃⁻ + HF + NH₄⁺ + 3 H₂O", "free_energy_at_25_C_kJ_per_mol": {"ωB97M-V": 53.7, "PBE0-D3(BJ)": 61.8, "r²SCAN-D4": 56.9, "LC-ωPBE-D3(BJ)": 74.4, "ωB97M-V in C-PCM": 57.9}, "energy_without_thermal_terms_by_ωB97M-V_kJ_per_mol": -4.0, "centre": "Si3", "centre's_charge": 1.73, "centre's_neighbours": [{"atoms": "Si3–Si6", "group": "SiH₃, which leaves", "length_ang": 3.856, "bond_order": 0, "charge": -0.27}, {"atoms": "Si3–O2", "group": "O(Si)", "length_ang": 1.629, "bond_order": 0.73, "charge": -1.0, "hydrogen_bonds_accepted": 1, "angle_from_the_leaving_atom": 75}, {"atoms": "Si3–O4", "group": "O(Si)", "length_ang": 1.609, "bond_order": 0.77, "charge": -1.01, "hydrogen_bonds_accepted": 0, "angle_from_the_leaving_atom": 90}, {"atoms": "Si3–F8", "group": "F", "length_ang": 1.617, "bond_order": 0.62, "charge": -0.58, "hydrogen_bonds_accepted": 0, "angle_from_the_leaving_atom": 161}, {"atoms": "Si3–H16", "group": "H", "length_ang": 1.458, "bond_order": 0.84, "charge": -0.2, "angle_from_the_leaving_atom": 58}]}, {"point": "saddle 4", "what": "Between the two ends of its descents, H28 moves from O10 to O11, H30 moves from F7 to O10 and H31 moves from O11 to Si6.", "unstable_mode_per_cm": "1158i", "that_mode_mostly_changes": ["O11–H31", "Si6–H31"], "free_energy_at_25_C_kJ_per_mol": {"ωB97M-V": 65.1, "PBE0-D3(BJ)": 64.1, "r²SCAN-D4": 50.3, "LC-ωPBE-D3(BJ)": 76.3, "ωB97M-V in C-PCM": 66.4}, "energy_without_thermal_terms_by_ωB97M-V_kJ_per_mol": 21.5, "centre": "Si3", "centre's_charge": 1.74, "centre's_neighbours": [{"atoms": "Si3–Si6", "group": "SiH₃, which leaves", "length_ang": 3.945, "bond_order": 0, "charge": 0.01}, {"atoms": "Si3–O2", "group": "O(Si)", "length_ang": 1.627, "bond_order": 0.73, "charge": -1.01, "hydrogen_bonds_accepted": 1, "angle_from_the_leaving_atom": 73}, {"atoms": "Si3–O4", "group": "O(Si)", "length_ang": 1.607, "bond_order": 0.77, "charge": -1.01, "hydrogen_bonds_accepted": 0, "angle_from_the_leaving_atom": 86}, {"atoms": "Si3–F8", "group": "F", "length_ang": 1.614, "bond_order": 0.63, "charge": -0.58, "hydrogen_bonds_accepted": 0, "angle_from_the_leaving_atom": 166}, {"atoms": "Si3–H16", "group": "H", "length_ang": 1.46, "bond_order": 0.85, "charge": -0.2, "angle_from_the_leaving_atom": 63}], "other_changing_bonds": [{"atoms": "Si6–H31", "length_ang": 1.838, "bond_order": 0.57}, {"atoms": "F7–H30", "length_ang": 1.095, "bond_order": 0.45}, {"atoms": "O10–H28", "length_ang": 1.038, "bond_order": 0.63}, {"atoms": "O10–H30", "length_ang": 1.263, "bond_order": 0.37}, {"atoms": "O11–H28", "length_ang": 1.511, "bond_order": 0.21}, {"atoms": "O11–H31", "length_ang": 1.259, "bond_order": 0.38}]}, "the products' complex"], "barrier_at_25_C_kJ_per_mol": {"ωB97M-V": 79.9, "PBE0-D3(BJ)": 79.9, "r²SCAN-D4": 74.4, "LC-ωPBE-D3(BJ)": 92.6, "ωB97M-V in C-PCM": 92.6}}, "net_reaction": {"about": "That bond's reaction with the neutral reagent, between separate molecules in the continuum with no explicit water, each at 1 mol/L but for water, which is pure. Against eight measured equilibria, ωB97M-V's net reactions are 28 kJ/mol (109%) too favourable for the four in which HF replaces a borate's OH, and 6 (47%) off on average for the rest. Against the NBS tables (Wagman et al., J. Phys. Chem. Ref. Data 11, Suppl. 2, 1982), ωB97M-V in SMD hydrates a lone HF 14 kJ/mol (43%) too weakly, and a water 4 kJ/mol (16%) too strongly, which by itself makes the side with HF too high.", "smiles": "F + [SiH3]O[SiH]([SiH3])O[SiH3] >> F[SiH](O[SiH3])O[SiH3] + [SiH4]", "free_energy_at_25_C_kJ_per_mol": {"ωB97M-V": -167.2, "PBE0-D3(BJ)": -143.8, "r²SCAN-D4": -162.8, "LC-ωPBE-D3(BJ)": -150.2, "CCSD(T)": -162.9, "ωB97M-V in C-PCM": -168.5}, "energy_without_thermal_terms_by_ωB97M-V_kJ_per_mol": -161.9}, "other_saddles_or_held_points": {"about": "These are the structures' own B3LYP-D4 energies, with no thermal terms, above the reactants' complex. None is on the paths above.", "list": [{"between": ["intermediate 1", "an adduct"], "is_a_saddle": true, "energy_kJ_per_mol": 61.1, "changing_bonds_ang": ["Si–F 2.13", "F–H 1.31", "O–H 1.08"]}, {"between": ["the products' complex", "an intermediate with the bond broken and a new group on the centre"], "is_a_saddle": true, "energy_kJ_per_mol": 81.7, "changing_bonds_ang": ["Si–H 1.90", "N–H 1.29"]}, {"between": ["an intermediate with the bond broken and a new group on the centre", "an adduct"], "is_a_saddle": true, "energy_kJ_per_mol": 92.3, "changing_bonds_ang": ["Si–Si 3.12"]}]}, "starts_in_the_search": 8744, "doubts": ["Some of these results are doubtful; see the notes after them."], "series": ["SiH–SiH₃, with SiH₃ or OSiH₃ on the centre, in which what changes is the number of OSiH₃ groups on the centre", "SiH(OSiH₃)₂–SiH₃ with each etchant"], "structures_ang": {"the separate cluster": ["Si -0.130 -2.521 0.706", "O -0.187 -1.541 -0.617", "Si -0.222 -0.019 -1.230", "Si -2.047 1.151 -0.322", "O 1.175 0.759 -0.861", "Si 2.127 1.476 0.278", "H 1.213 -2.439 1.330", "H -1.158 -2.097 1.688", "H -0.397 -3.907 0.261", "H -0.267 -0.149 -2.703", "H -3.322 0.463 -0.657", "H -2.097 2.537 -0.858", "H -1.918 1.218 1.158", "H 3.106 2.340 -0.419", "H 1.288 2.294 1.187", "H 2.836 0.436 1.060"], "the reactants' complex": ["Si -1.867 -2.091 -0.053", "O -0.313 -1.562 -0.310", "Si 1.155 -1.460 0.442", "O 1.055 -0.364 1.667", "Si 0.560 -0.138 3.232", "Si 1.787 -3.565 1.276", "F 1.460 1.900 -2.400", "F 1.344 3.729 -3.853", "N 0.957 2.341 0.193", "O -2.652 1.175 -1.896", "O -1.790 1.938 0.577", "O -0.352 0.010 -2.771", "H -2.577 -1.122 0.813", "H -2.526 -2.187 -1.373", "H -1.824 -3.418 0.606", "H 2.083 -0.892 -0.558", "H -0.921 -0.147 3.285", "H 1.080 1.174 3.674", "H 1.101 -1.225 4.082", "H 1.807 -4.561 0.173", "H 0.819 -4.008 2.312", "H 3.141 -3.483 1.884", "H 1.396 2.930 -3.219", "H 1.479 1.669 0.766", "H 1.222 3.292 0.467", "H 1.181 2.188 -0.825", "H -0.070 2.196 0.358", "H -1.831 0.781 -2.292", "H -2.872 1.931 -2.461", "H -2.004 1.207 1.177", "H -2.144 1.658 -0.306", "H -0.237 -0.595 -2.016", "H 0.351 0.698 -2.652"], "saddle 1": ["Si 3.677 0.612 0.790", "O 2.243 -0.142 1.088", "Si 0.621 0.058 0.882", "O -0.063 -1.335 1.520", "Si 0.197 -2.342 2.804", "Si -0.186 1.861 2.136", "F 0.116 0.558 -3.595", "F 1.337 2.256 -0.304", "N -0.711 -1.748 -2.714", "O -2.637 1.275 -0.881", "O -2.252 -1.425 -0.286", "O -0.369 2.267 -1.937", "H 3.922 0.742 -0.665", "H 4.731 -0.252 1.376", "H 3.734 1.941 1.440", "H 0.236 -0.045 -0.532", "H 0.489 -1.549 4.024", "H -1.034 -3.140 3.002", "H 1.340 -3.245 2.524", "H -0.948 1.370 3.323", "H -1.104 2.729 1.358", "H 0.939 2.685 2.650", "H 0.451 2.268 -1.153", "H -1.308 -1.642 -1.869", "H -1.241 -2.232 -3.445", "H -0.381 -0.793 -3.073", "H 0.104 -2.320 -2.470", "H -3.367 1.322 -1.516", "H -2.543 0.317 -0.666", "H -1.615 -1.567 0.446", "H -3.027 -1.968 -0.076", "H -0.137 1.545 -2.667", "H -1.213 1.939 -1.515"], "intermediate 1": ["Si 2.157 1.116 -1.508", "O 1.514 0.340 -0.193", "Si 0.832 -1.208 -0.069", "O 0.070 -1.043 -1.726", "Si 0.126 -2.105 -2.976", "Si -1.327 -1.429 0.832", "F 1.584 -1.406 1.535", "F -1.471 2.885 -0.062", "N -1.700 1.047 -2.132", "O 1.170 -0.712 4.090", "O -0.640 1.273 3.692", "O 0.285 2.230 1.391", "H 3.081 2.149 -0.984", "H 2.907 0.164 -2.361", "H 1.111 1.785 -2.317", "H 1.667 -2.345 -0.545", "H 1.508 -2.260 -3.500", "H -0.745 -1.580 -4.059", "H -0.368 -3.449 -2.575", "H -1.987 -2.623 0.229", "H -2.172 -0.255 0.468", "H -1.407 -1.586 2.310", "H -0.076 1.854 2.248", "H -1.493 1.503 -3.027", "H -2.656 0.678 -2.161", "H -1.623 1.745 -1.362", "H -1.023 0.257 -1.973", "H 0.824 -1.493 4.549", "H 1.321 -1.007 3.163", "H -1.516 0.873 3.581", "H -0.034 0.514 3.899", "H 0.773 1.501 0.940", "H -0.692 2.588 0.603"], "saddle 2": ["Si 1.840 0.503 -2.859", "O 1.488 -0.128 -1.387", "Si 1.203 -1.400 -0.401", "O 0.080 -1.140 0.764", "Si -1.456 -1.527 1.216", "Si -0.723 -2.466 -2.243", "F 2.527 -1.121 0.611", "F -0.509 2.225 -0.039", "N 1.788 1.523 1.570", "O -1.345 0.853 -1.824", "O 0.157 1.155 3.816", "O -1.934 2.156 2.348", "H 1.756 1.977 -2.756", "H 3.215 0.110 -3.254", "H 0.884 0.016 -3.881", "H 1.607 -2.766 -0.775", "H -1.597 -1.118 2.632", "H -1.686 -2.986 1.104", "H -2.454 -0.805 0.394", "H -1.983 -2.239 -3.063", "H -1.043 -3.811 -1.624", "H 0.237 -2.892 -3.336", "H -0.867 1.615 -0.792", "H 1.109 1.796 0.840", "H 2.473 2.274 1.703", "H 2.272 0.658 1.287", "H 1.258 1.355 2.462", "H -2.317 0.851 -1.830", "H -1.080 -0.100 -1.754", "H 0.009 0.213 3.996", "H -0.668 1.459 3.362", "H -1.527 2.167 1.457", "H -2.717 1.591 2.259"], "the products' complex": ["Si -0.975 -2.226 2.389", "O -0.147 -0.879 1.898", "Si 1.375 -0.684 1.217", "O 1.407 -0.600 -0.459", "Si 1.937 -1.660 -1.614", "Si -2.712 -1.659 -1.227", "F 1.624 -2.408 1.180", "F 1.167 1.045 1.300", "N -1.644 1.470 1.156", "O 0.838 3.471 -2.040", "O -0.607 1.196 -1.411", "O 2.591 2.942 -0.003", "H -2.263 -1.736 2.936", "H -1.254 -3.142 1.258", "H -0.239 -2.952 3.450", "H 2.600 -0.547 2.029", "H 1.113 -2.888 -1.672", "H 1.829 -0.948 -2.909", "H 3.353 -2.027 -1.373", "H -3.441 -2.951 -1.155", "H -2.915 -0.921 0.042", "H -3.247 -0.859 -2.356", "H -1.271 -1.919 -1.432", "H -1.176 0.665 1.615", "H -2.662 1.374 1.217", "H -1.355 2.340 1.614", "H -1.332 1.473 0.150", "H 1.509 3.355 -1.321", "H 0.383 4.300 -1.829", "H 0.109 0.588 -1.133", "H -0.139 2.024 -1.674", "H 2.125 2.219 0.473", "H 3.417 2.544 -0.316"], "saddle 3": ["Si 2.258 0.439 -1.385", "O 1.725 -0.549 -0.165", "Si 0.839 -1.905 0.077", "O -0.652 -1.646 0.748", "Si -2.214 -2.155 0.468", "Si -0.400 -1.618 -2.643", "F 1.607 -2.410 1.453", "F -1.293 2.140 1.447", "N -1.623 1.340 -1.091", "O 2.052 0.880 2.436", "O -0.446 0.308 2.703", "O 1.186 3.158 1.201", "H 2.825 -0.356 -2.496", "H 1.174 1.312 -1.886", "H 3.320 1.276 -0.779", "H 1.053 -3.102 -0.742", "H -2.870 -1.288 -0.535", "H -2.913 -2.032 1.767", "H -2.212 -3.562 0.011", "H -1.228 -2.889 -2.667", "H 0.737 -2.051 -3.547", "H -1.203 -0.782 -3.629", "H -0.879 1.152 2.142", "H -1.281 2.082 -1.710", "H -1.111 0.462 -1.309", "H -2.623 1.192 -1.267", "H -1.478 1.624 -0.085", "H 1.882 1.764 2.019", "H 2.255 0.298 1.681", "H -0.556 -0.482 2.117", "H 0.564 0.497 2.708", "H 1.270 3.998 1.676", "H 0.235 2.907 1.280"], "intermediate 2": ["Si 1.641 -0.220 2.815", "O 0.320 -0.027 1.811", "Si -0.690 -0.888 0.867", "O -0.622 -2.461 1.195", "Si -0.002 -3.982 0.994", "Si 2.728 -1.103 -0.905", "F -2.039 3.384 0.486", "F -2.175 -0.395 1.274", "N -3.222 1.491 -1.194", "O 0.223 2.643 0.690", "O 1.155 1.704 -1.632", "O -1.133 0.914 -2.937", "H 1.803 -1.651 3.150", "H 2.839 0.306 2.130", "H 1.368 0.568 4.038", "H -0.534 -0.575 -0.548", "H -1.044 -4.934 1.442", "H 1.213 -4.136 1.823", "H 0.313 -4.210 -0.433", "H 2.747 -2.277 -1.882", "H 4.159 -1.263 -0.398", "H 2.056 -1.855 0.244", "H 1.756 2.286 -2.125", "H -2.457 1.253 -1.879", "H -2.869 2.209 -0.530", "H -4.037 1.857 -1.697", "H -3.500 0.652 -0.673", "H 0.590 2.350 -0.195", "H 0.234 1.833 1.236", "H -1.049 3.061 0.571", "H 1.701 0.864 -1.434", "H -0.288 1.220 -2.521", "H -1.185 1.381 -3.784"], "saddle 4": ["Si 1.606 -0.288 2.912", "O 0.311 0.086 1.927", "Si -0.925 -0.595 1.116", "O -1.013 -2.178 1.378", "Si -0.666 -3.773 1.116", "Si 2.379 -1.393 -0.885", "F -1.508 3.537 0.241", "F -2.270 0.052 1.730", "N -2.854 1.892 -1.509", "O 0.644 2.611 0.509", "O 1.354 1.432 -1.634", "O -0.808 0.892 -3.094", "H 1.572 -1.727 3.246", "H 2.848 0.058 2.188", "H 1.482 0.533 4.137", "H -0.895 -0.238 -0.299", "H 0.551 -4.141 1.872", "H -0.465 -4.007 -0.331", "H -1.822 -4.559 1.603", "H 2.218 -2.481 -1.924", "H 3.834 -1.560 -0.508", "H 1.708 -2.043 0.305", "H 2.085 1.863 -2.105", "H -2.111 1.466 -2.125", "H -2.401 2.531 -0.819", "H -3.520 2.421 -2.083", "H -3.361 1.152 -1.011", "H 0.956 2.166 -0.375", "H 0.580 1.876 1.148", "H -0.509 3.105 0.368", "H 1.797 0.293 -1.331", "H 0.029 1.092 -2.580", "H -0.825 -0.073 -3.182"]}, "notes_on_the_results": {"doubts": ["The structures' own method gives a barrier 31 kJ/mol higher, so ωB97M-V's own saddle may lie elsewhere."]}, "run_times": ["search by a learned potential (OrbMol-v2) plus a model of solvation (33 atoms): 824 s on 32 vCPUs (AMD EPYC).", "convergence of saddles, with the descents to their ends, by B3LYP-D4 in C-PCM water, in PySCF, 7 runs (33 atoms): 842 to 1,629 s each on 16 vCPUs (AMD EPYC).", "relaxation of the lowest candidates by B3LYP-D4 in C-PCM water, in PySCF, 5 runs (33 atoms): 50 to 853 s each on 16 vCPUs (AMD EPYC, Intel Xeon).", "vibrations by B3LYP-D4 in C-PCM water, in PySCF, 8 runs (33 atoms): 805 to 1,480 s each on 32 vCPUs (AMD EPYC).", "def2-TZVPD single points in PySCF, in four functionals in SMD water, and in ωB97M-V also in C-PCM and a vacuum, 10 runs (33 atoms): 737 to 1,063 s each on 8 vCPUs (AMD EPYC, Intel Xeon).", "search by a learned potential (OrbMol-v2) plus a model of solvation, 3 runs (13 to 17 atoms): 126 to 483 s each on 16 vCPUs (AMD EPYC).", "relaxation of the lowest candidates by B3LYP-D4 in C-PCM water, in PySCF, 5 runs (2 to 17 atoms): 12 to 241 s each on 4 vCPUs (AMD EPYC).", "vibrations by B3LYP-D4 in C-PCM water, in PySCF, 3 runs (13 to 17 atoms): 113 to 169 s each on 16 vCPUs (AMD EPYC, Intel Xeon).", "search by a learned potential (OrbMol-v2) plus a model of solvation, 2 runs (2 to 5 atoms): 11 to 16 s each on 4 vCPUs (AMD EPYC).", "vibrations by B3LYP-D4 in C-PCM water, in PySCF, 2 runs (2 to 5 atoms): 7 to 13 s each on 4 vCPUs (AMD EPYC).", "def2-TZVPD single points in PySCF, in four functionals in SMD water, and in ωB97M-V also in C-PCM and a vacuum, 5 runs (2 to 17 atoms): 11 to 184 s each on 4 vCPUs (AMD EPYC)."]}